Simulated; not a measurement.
{"reaction": "[Ti(NMe2)4]2 → 2 Ti(NMe2)4", "what": "Splitting the dimer of tetrakis(dimethylamido)titanium (TDMAT), in the gas", "ligands": {"NMe2": "dimethylamido"}, "about": "Each species is calculated as one uncharged molecule in vacuum, in its lowest form found, whatever its form in a real solid, liquid or vapour. Molecules are chosen to fill series, and some have never been made.", "series": ["Splitting the dimer of M(NMe2)4, in the gas", "Splitting the dimer of TiZ4, in the gas"], "method": {"program": "The DFT code, in Gaussian basis sets, with all electrons and scalar relativity (X2C).", "structures": "Shapes, conformers and spins were searched with the learned potential OrbMol-v2. The lowest few of each spin were then relaxed in PBE0-D3(BJ), which also gave the harmonic vibrations. That used x2c-TZVPPall on C and H, and the energies' basis on other atoms.", "energies": "Single points on those structures, each with a search for lower electronic states, in x2c-TZVPPall (quadruple zeta from K on) with added diffuse functions, and with no counterpoise correction. Open shells are unrestricted, and so is a singlet where that lowers it. Each species has the spin that is lowest in ωB97M-V, which is the main method. ωB97M(2) is a double hybrid.", "thermal_terms": "An ideal gas at 1 bar, of rigid rotors with PBE0-D3(BJ)'s unscaled harmonic vibrations. The entropy of modes under about 100 cm⁻¹ is damped by Grimme's formula. Only one conformer counts, so entropies and free energies of floppy molecules are rough. All the methods share these terms, and the spin–orbit shift.", "charges_and_bond_orders": "Intrinsic charges and spin populations come from the DFT code's own form of intrinsic atomic orbitals, and bond orders are Wiberg–Mayer indices in similar orbitals.", "spin_orbit_coupling": "Only degenerate radicals' first-order lowering is counted, from their PBE0 orbitals, or for a free atom from the DFT code's built-in PBE atom."}, "check_against_measurements": "This reaction counts as unchecked, as the check had too few cases like it. On 20 measured enthalpies of splitting dimers (halides of Li, Na, K, Al, Ga, In, Sn and Fe, and Al2Me6), ωB97M-V is off by a mean of 5 kJ/mol (3.1%), and passes the marks that were set beforehand.", "check_of_the_search": "Of 139 random reactions that were searched again, with 2.5 times the effort and other random starts, 0 of 263 species and 2 of 32 saddles came out over 4 kJ/mol lower. The largest fall in a barrier was 41 kJ/mol (13%). The reaction enthalpies moved by a mean of 0.1 kJ/mol (0.04%). That leaves out 1 whose repeat hadn't ended.", "products_less_reactants": {"enthalpy_at_298_K_kJ_per_mol": {"ωB97M-V": 27.1, "PBE0-D3(BJ)": 26.8, "r²SCAN-D4": 23.5, "ωB97M(2)": 24.2}, "agreement": "The 4 values agree on its sign. They span 4 kJ/mol, or 14% of ωB97M-V's.", "its_parts_kJ_per_mol": {"ωB97M-V electronic energy": 33.2, "spin–orbit shift": 0.0, "PBE0-D3(BJ) zero-point energy": -4.5, "heating to 298 K": -1.6}, "PBE0-D3(BJ)_entropy_at_298_K_J_per_mol_K": 193, "ωB97M-V_Gibbs_energy_at_1_bar_kJ_per_mol": {"298 K": -30, "500 K": -72, "700 K": -114}, "D3(BJ)_dispersion's_part_of_PBE0's_value_kJ_per_mol": 38.4}, "ceilings_on_the_rate": {"method": "A rough ceiling, as no path was searched: the equilibrium constant, times the rate at which the two products would rejoin if every collision of hard spheres 5 Å across did so, and at most kT/h. A barrier to rejoining, a change of spin or the need to line up makes the real rate lower, perhaps by powers of ten. It's the forward rate alone, in the high-pressure limit, so a small molecule at a reactor's pressure can be far slower, and a surface far faster. The rates aren't checked against measurements, and an error of 10 kJ/mol changes one 8-fold at 300 °C. The methods share their entropies, whose error can be tenfold too, and isn't in the spread.", "200 °C": "In every method it's at the cap that kT/h sets, 10^13.0 per s, so the energies don't limit it.", "300 °C": "In every method it's at the cap that kT/h sets, 10^13.1 per s, so the energies don't limit it.", "400 °C": "In every method it's at the cap that kT/h sets, 10^13.1 per s, so the energies don't limit it."}, "species": [{"species": "[Ti(NMe2)4]2", "name": "tetrakis(dimethylamido)titanium dimer", "formula": "C16H48N8Ti2", "spin": "singlet", "starts_relaxed": {"by the learned potential": 88, "by DFT, until clearly higher": 4}, "in_PBE0-D3(BJ)": {"bonds_to_the_centre": [{"ligand": "NMe2", "count": 8, "distances_Å": {"Ti–N": 1.9}, "bond_order": 0.97, "relaxed_force_constant_N_per_m": 307, "ligand's_intrinsic_charge_e": -0.32}], "angles_degrees": {"N–Ti–N": [106, 107, 108, 111, 114]}, "distance_between_the_centres_Å": 5.747, "bond_order_between_the_centres": 0.0, "centre's_charge_e": {"intrinsic": 1.32, "Bader": 2.12}, "dipole_moment_D": 0.0, "highest_filled_level_eV": -5.72, "orbital_gap_eV": 5.22, "zero_point_energy_kJ_per_mol": 1715.4, "entropy_at_298_K_J_per_mol_K": 1021, "strongest_harmonic_infrared_bands_[cm⁻¹,km/mol]": [[993, 1098], [1217, 295], [1291, 408], [2965, 1795], [2998, 742]], "atoms_Å": "Ti 0.000 0.000 0.000; C -2.036 -1.190 -1.656; N -1.792 -0.443 -0.448; C -3.005 -0.097 0.239; H -2.548 -2.141 -1.448; H -1.097 -1.425 -2.164; H -2.667 -0.629 -2.362; H -3.670 0.510 -0.394; H -2.785 0.476 1.140; H -3.574 -0.991 0.534; C 0.204 1.635 -2.362; N 0.872 0.628 -1.578; C 2.037 0.106 -2.236; H -0.061 1.261 -3.362; H 0.832 2.527 -2.503; H -0.724 1.956 -1.880; H 1.782 -0.370 -3.195; H 2.768 0.896 -2.453; H 2.533 -0.639 -1.614; C -0.118 2.736 1.199; N -0.109 1.311 1.383; C -0.318 0.939 2.758; H 0.660 3.228 1.802; H 0.062 2.998 0.156; H -1.081 3.179 1.497; H -1.301 1.274 3.124; H -0.271 -0.145 2.877; H 0.438 1.385 3.420; C 2.178 -1.454 1.087; N 0.816 -1.588 0.636; C 0.295 -2.915 0.805; H 2.278 -1.683 2.158; H 2.553 -0.436 0.936; H 2.853 -2.129 0.542; H 0.889 -3.656 0.250; H -0.734 -2.968 0.450; H 0.305 -3.223 1.862; Ti 5.437 1.806 0.454; C 7.485 2.981 2.106; N 7.233 2.235 0.898; C 8.443 1.879 0.210; H 8.003 3.928 1.895; H 6.549 3.223 2.616; H 8.114 2.417 2.810; H 9.104 1.268 0.843; H 8.217 1.306 -0.690; H 9.017 2.769 -0.087; C 5.218 0.183 2.827; N 4.563 1.195 2.038; C 3.398 1.726 2.689; H 5.482 0.556 3.828; H 4.582 -0.703 2.967; H 6.145 -0.148 2.350; H 3.652 2.199 3.650; H 2.658 0.943 2.900; H 2.914 2.477 2.064; C 5.553 -0.933 -0.731; N 5.537 0.491 -0.925; C 5.740 0.853 -2.304; H 4.774 -1.433 -1.326; H 5.380 -1.188 0.315; H 6.516 -1.373 -1.031; H 6.723 0.519 -2.671; H 5.687 1.936 -2.432; H 4.984 0.398 -2.960; C 3.266 3.273 -0.633; N 4.632 3.396 -0.192; C 5.162 4.719 -0.366; H 3.159 3.501 -1.704; H 2.884 2.258 -0.478; H 2.600 3.954 -0.084; H 4.578 5.466 0.192; H 6.193 4.764 -0.016; H 5.149 5.026 -1.423"}}, {"species": "Ti(NMe2)4", "name": "tetrakis(dimethylamido)titanium (TDMAT)", "formula": "C8H24N4Ti", "spin": "singlet", "starts_relaxed": {"by the learned potential": 32, "by DFT, until clearly higher": 1}, "in_PBE0-D3(BJ)": {"bonds_to_the_centre": [{"ligand": "NMe2", "count": 4, "distances_Å": {"Ti–N": 1.903}, "bond_order": 0.95, "relaxed_force_constant_N_per_m": 297, "ligand's_intrinsic_charge_e": -0.33}], "angles_degrees": {"N–Ti–N": [109, 110]}, "centre's_charge_e": {"intrinsic": 1.33, "Bader": 2.12}, "dipole_moment_D": 0.01, "highest_filled_level_eV": -5.78, "orbital_gap_eV": 5.34, "zero_point_energy_kJ_per_mol": 855.4, "entropy_at_298_K_J_per_mol_K": 607, "strongest_harmonic_infrared_bands_[cm⁻¹,km/mol]": [[601, 274], [993, 619], [1292, 217], [2964, 1028], [2997, 401]], "atoms_Å": "Ti 0.000 0.000 0.000; C -1.361 -0.550 -2.479; N -1.520 -0.034 -1.143; C -2.874 0.354 -0.856; H -2.006 -1.423 -2.659; H -1.615 0.203 -3.240; H -0.328 -0.861 -2.655; H -3.223 1.143 -1.538; H -2.958 0.728 0.165; H -3.569 -0.493 -0.962; C 0.162 -2.879 -0.083; N 0.926 -1.658 -0.118; C 2.335 -1.890 -0.283; H 0.453 -3.517 0.764; H -0.906 -2.666 0.014; H 0.300 -3.472 -0.999; H 2.879 -0.946 -0.318; H 2.549 -2.435 -1.215; H 2.746 -2.490 0.542; C 1.137 2.187 -1.745; N 1.159 1.412 -0.535; C 2.191 1.835 0.377; H 0.338 1.847 -2.404; H 2.087 2.108 -2.294; H 0.972 3.255 -1.540; H 2.161 1.245 1.298; H 3.194 1.717 -0.060; H 2.080 2.893 0.657; C -0.596 -0.659 2.886; N -0.565 0.277 1.796; C -0.994 1.596 2.184; H -0.255 -1.642 2.559; H 0.053 -0.338 3.715; H -1.610 -0.770 3.296; H -0.932 2.290 1.341; H -2.036 1.597 2.539; H -0.374 2.004 2.996"}}], "notes_on_the_results": {"remarks": ["The lowest dimer found is a loose pair, with no bonded bridge."]}, "run_times": ["search over shapes, conformers and spins, with the learned potential OrbMol-v2, 2 runs (37 to 74 atoms): 394 to 2,703 s each on 4 vCPUs (AMD EPYC).", "PBE0-D3(BJ) relaxations and vibrations, in the DFT code (74 atoms): 259 s on one H100.", "single points in four functionals, with PBE0's charges and bond orders, in the DFT code (74 atoms): 60 s on one H200.", "PBE0-D3(BJ) relaxations and vibrations, in the DFT code (37 atoms): 271 s on 16 vCPUs (AMD EPYC).", "single points in four functionals, with PBE0's charges and bond orders, in the DFT code (37 atoms): 185 s on 16 vCPUs (AMD EPYC)."]}